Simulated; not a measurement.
{"formula": "C8H8BrClO", "space_group": "P2_1/c", "property": "Bader charges", "method": {"name": "r²SCAN+rVV10, with Bader's analysis of the density", "program": "our DFT code", "known_error": "In our tests on over 100 crystals, our DFT code's and VASP's mean charges of an element differed by 0.01 e in the median, and by about 0.3 e at most, in perchlorates, where our DFT code's match a calculation with all the electrons."}, "notes": ["Sites are numbered by element in the order of the structure's list, and are given only where an element's atoms differ by 0.05 e or more.", "A Bader charge is not an oxidation state: in a salt it's usually smaller, and in an alloy it also counts how the atoms share the space.", "Our own script averages the atoms' charges, and gives any maximum of the density on a bond between two like atoms of a non-metal or metalloid to those atoms.", "The remaining notes are on the crystal's structure and ground state.", "In a crystal of molecules, the gap in r²SCAN+rVV10 was typically 35 to 45% narrower than by G₀W₀ in our tests."], "values": {"mean_charges_e": {"C": 0.13, "H": 0.08, "O": -1.17, "Br": -0.18, "Cl": -0.27}, "charges_of_unlike_sites_e": {"C1": 0.02, "C2": 0.03, "C3": -0.01, "C4": 0.01, "C5": 0.51, "C6": -0.02, "C7": 0.49, "C8": -0.03}, "mean_basin_volumes_Å3": {"C": 9.8, "H": 6.1, "O": 13.2, "Br": 35.6, "Cl": 32.3}}, "structure": {"cell": {"a": 8.827, "b": 9.508, "c": 10.072, "beta": 96.23}, "sites": [["C", "4e", 0.0102, 0.1742, 0.4091], ["C", "4e", 0.0257, 0.067, 0.3186], ["C", "4e", 0.1264, 0.2, 0.5108], ["C", "4e", 0.1549, 0.5178, 0.8297], ["C", "4e", 0.2574, 0.117, 0.5214], ["C", "4e", 0.2704, 0.007, 0.4313], ["C", "4e", 0.3721, 0.2426, 0.1984], ["C", "4e", 0.474, 0.719, 0.2272], ["H", "4e", 0.0926, 0.7372, 0.0971], ["H", "4e", 0.1113, 0.2164, 0.0808], ["H", "4e", 0.1649, 0.6022, 0.7591], ["H", "4e", 0.284, 0.2445, 0.766], ["H", "4e", 0.3452, 0.1497, 0.1358], ["H", "4e", 0.3724, 0.5575, 0.9405], ["H", "4e", 0.3836, 0.725, 0.2923], ["H", "4e", 0.4691, 0.6184, 0.1755], ["O", "4e", 0.3779, 0.1362, 0.6158], ["Br", "4e", 0.4262, 0.6372, 0.5885], ["Cl", "4e", 0.1187, 0.5372, 0.3108]], "relaxed_in": "r²SCAN+rVV10", "starting_structure": "a measured one from the Crystallography Open Database"}, "ground_state": {"method": "r²SCAN+rVV10", "program": "our DFT code", "energy_above_hull_meV_per_atom": 199, "magnetic_order": "none"}, "notes_on_the_results": {"notes": ["The remaining notes are on the crystal's structure and ground state.", "Its volume ends 7% smaller than in the measured structure from which it began. The calculation leaves out thermal and zero-point expansion."]}, "run_times": {"this_property": ["Our DFT code, r²SCAN+rVV10 single point with Bader charges (76 atoms, 54 k-points): 49 s on 16 vCPUs (Intel Xeon)."]}}